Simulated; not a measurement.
{"formula": "NaAgCu2Se2", "space_group": "P-3m1", "property": "optical response and colour of a metal", "method": {"name": "r²SCAN", "program": "dft", "known_error": "In our tests on 21 metals, its reflectance near 633 nm missed the measured one by 4 percentage points in the median, but by 19 to 28 in copper, TiN and AuAl₂, and in an earlier test by 38 in VN."}, "notes": ["The spectrum is that of independent particles, without local fields or spin–orbit coupling. The free electrons' damping isn't calculated, but taken as 0.1 eV. The transitions between bands are smeared by 0.1 eV, and their lifetimes, which would smooth peaks and dips, are left out.", "A reflectance is a flat surface's at normal incidence, and the colour is that of its mirror reflection in daylight. They and ε are means over polarisations. The film is free-standing and has that mean ε, and the sunlight is AM1.5G. The sphere is far smaller than the wavelength, and a value for a range is a mean over photon energy.", "r²SCAN puts the filled d bands of Cu too high, so any transitions from them begin too low, in a true metal by some tenths of an eV.", "The remaining notes are on the crystal's structure and ground state.", "r²SCAN puts Cu's and Ag's filled d levels too high, so such a compound's gap is typically 0.6 to 1.1 eV too narrow, and can close."], "caution": "Some of these results are doubtful; see the notes after them.", "structure": {"cell": {"a": 4.086, "c": 7.81}, "sites": [["Na", "1a", 0, 0, 0], ["Ag", "1b", 0, 0, 0.5], ["Cu", "2d", "1/3", "2/3", 0.3058], ["Se", "2d", "1/3", "2/3", 0.7503]], "relaxed_in": "r²SCAN", "starting_structure": "a calculated one from the Alexandria database"}, "values": {"unscreened_plasma_energy_of_free_electrons_eV": null, "polarisation_of_plasmon_and_onset": "none, as they are those of the mean ε", "lowest_plasmon_eV": null, "interband_onset_eV": null, "reflectance_percent": {"450 nm": 34, "550 nm": 28, "633 nm": 27, "650 nm": 27}, "permittivity_at_633_nm": {"ε1": 9.3, "ε2": 2.6}, "interband_ε2": {"0.5 eV": 3.2, "0.75 eV": 2.5, "1 eV": 2.2, "1.25 eV": 2.3, "1.5 eV": 3.2, "2 eV": 2.6, "3 eV": 7.8, "5 eV": 10}, "colour_CIELAB": {"L*": 60, "a*": 1, "b*": -7, "C*": 7}, "sunlight_absorbed_by_an_opaque_piece_percent": 71, "daylight_through_a_10_nm_film_percent": 62, "width_of_hyperbolic_range_eV": 0.0, "absorption_of_a_small_sphere_in_water_um2_per_um3": {"400 to 700 nm": 5.3, "700 to 1350 nm": 2.1}, "mean_interband_ε2_from_800_to_2500_nm": 2.6}, "ground_state": {"method": "r²SCAN", "program": "dft", "energy_above_hull_meV_per_atom": 42, "magnetic_order": "none"}, "notes_on_the_results": {"notes": ["In this method it is a semimetal, whose few free carriers depend on how the Fermi level is smeared. Their plasma energy comes out about 0.3 eV (0.3 across c and 0.1 along c), which is too rough to count as a value, and the plasmon gets none either.", "Up to 8 eV, the mean ε₂ of the transitions between bands has local peaks of 8.7 at 3.4 eV and 10 at 4.9 eV. It is already over 1 at 0.3 eV, the lowest energy that is looked at, so no onset is given.", "The absorption of a small sphere of it in water has no strong, clear peak between 0.5 and 5 eV, but rises to 36 μm² per μm³ by 5 eV. The sphere's plasmon needs ε₁ near −3.5 and a small ε₂.", "From 6.68 eV to 7.62 eV, ε₁ is negative for one polarisation and positive for another, and that is the widest of several such stretches. But to count as hyperbolic it has to be larger in size than ε₂ in both, and no such range is 0.05 eV wide. Within that stretch it comes nearest at 6.84 eV, where ε is −1.5 + 5.2i across c and 0.62 + 5.5i along c."]}, "run_times": {"this_property": ["r²SCAN single point with independent-particle optics (6 atoms, 576 k-points, 84 bands, k·p interpolation between the k-points): 49 s on 4 vCPUs (Intel Xeon)."]}}